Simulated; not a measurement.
{"formula": "SiO2", "space_group": "P2_1/c", "property": "infrared spectrum", "method": {"name": "r²SCAN, from the harmonic vibrations at Γ and the Born charges", "program": "dft", "known_error": "In our tests of r²SCAN on 200 measured infrared and Raman lines of 41 crystals, half of the frequencies were within 1.6% and nine in ten within 7%, soft ones worst, but no intensity was compared with a measurement."}, "notes": ["By symmetry, the optical modes are 18Ag + 18Bg, seen in Raman spectra alone; and 17Au + 16Bu, seen in infrared spectra alone.", "Only a few kinds of bond are examined in naming a mode's motion, so it may also stretch others.", "The lines are at their harmonic, transverse frequencies. Stability away from Γ wasn't calculated. Intensities are areas, averaged over directions and for a mole of the formula as it's written. A relative one has the largest as 100, and is null where symmetry forbids the line. Brackets give the direction of the field that is absorbed. Only the main shares of the kinetic energy are given.", "The remaining notes are on the crystal's structure and ground state.", "The gap in r²SCAN is typically 20 to 30% too narrow, by our tests."], "caution": "Some of these results are doubtful; see the notes after them.", "values": {"infrared_active_lines": 33, "strongest_line_cm-1": 1087, "its_intensity_km_per_mol": 575, "total_intensity_km_per_mol": 2459, "highest_polar_longitudinal_frequency_cm-1": 1255, "lines": [{"frequency_cm-1": 38, "symmetry": "Ag", "relative_intensity": null, "raman_active": true, "kinetic_energy": "O 87%"}, {"frequency_cm-1": 47, "symmetry": "Bg", "relative_intensity": null, "raman_active": true, "kinetic_energy": "O 65%, Si 35%"}, {"frequency_cm-1": 51, "symmetry": "Au (∥ b)", "relative_intensity": 0, "raman_active": false, "kinetic_energy": "O 90%"}, {"frequency_cm-1": 55, "symmetry": "Bg", "relative_intensity": null, "raman_active": true, "kinetic_energy": "O 63%, Si 37%"}, {"frequency_cm-1": 56, "symmetry": "Ag", "relative_intensity": null, "raman_active": true, "kinetic_energy": "O 68%, Si 32%"}, {"frequency_cm-1": 87, "symmetry": "Ag", "relative_intensity": null, "raman_active": true, "kinetic_energy": "O 77%, Si 23%"}, {"frequency_cm-1": 112, "symmetry": "Au (∥ b)", "relative_intensity": 0, "raman_active": false, "kinetic_energy": "O 97%"}, {"frequency_cm-1": 156, "symmetry": "Bu (⊥ b)", "relative_intensity": 0, "raman_active": false, "kinetic_energy": "O 89%"}, {"frequency_cm-1": 166, "symmetry": "Ag", "relative_intensity": null, "raman_active": true, "kinetic_energy": "O 85%"}, {"frequency_cm-1": 188, "symmetry": "Au (∥ b)", "relative_intensity": 0, "raman_active": false, "kinetic_energy": "O 73%, Si 27%"}, {"frequency_cm-1": 194, "symmetry": "Ag", "relative_intensity": null, "raman_active": true, "kinetic_energy": "O 54%, Si 46%"}, {"frequency_cm-1": 237, "symmetry": "Bg", "relative_intensity": null, "raman_active": true, "kinetic_energy": "O 85%, Si 15%"}, {"frequency_cm-1": 252, "symmetry": "Bu (⊥ b)", "relative_intensity": 0, "raman_active": false, "kinetic_energy": "O 91%"}, {"frequency_cm-1": 275, "symmetry": "Bg", "relative_intensity": null, "raman_active": true, "kinetic_energy": "O 68%, Si 32%"}, {"frequency_cm-1": 282, "symmetry": "Bu (⊥ b)", "relative_intensity": 1, "raman_active": false, "kinetic_energy": "O 90%"}, {"frequency_cm-1": 287, "symmetry": "Au (∥ b)", "relative_intensity": 0, "raman_active": false, "kinetic_energy": "O 83%, Si 17%"}, {"frequency_cm-1": 298, "symmetry": "Bg", "relative_intensity": null, "raman_active": true, "kinetic_energy": "O 83%, Si 17%"}, {"frequency_cm-1": 298, "symmetry": "Ag", "relative_intensity": null, "raman_active": true, "kinetic_energy": "O 83%, Si 17%"}, {"frequency_cm-1": 301, "symmetry": "Bg", "relative_intensity": null, "raman_active": true, "kinetic_energy": "O 85%"}, {"frequency_cm-1": 305, "symmetry": "Au (∥ b)", "relative_intensity": 0, "raman_active": false, "kinetic_energy": "O 80%, Si 20%"}, {"frequency_cm-1": 317, "symmetry": "Au (∥ b)", "relative_intensity": 0, "raman_active": false, "kinetic_energy": "O 81%, Si 19%"}, {"frequency_cm-1": 323, "symmetry": "Bu (⊥ b)", "relative_intensity": 2, "raman_active": false, "kinetic_energy": "O 89%"}, {"frequency_cm-1": 354, "symmetry": "Ag", "relative_intensity": null, "raman_active": true, "kinetic_energy": "O 65%, Si 35%"}, {"frequency_cm-1": 370, "symmetry": "Ag", "relative_intensity": null, "raman_active": true, "kinetic_energy": "O 78%, Si 22%"}, {"frequency_cm-1": 377, "symmetry": "Bu (⊥ b)", "relative_intensity": 4, "raman_active": false, "kinetic_energy": "O 88%"}, {"frequency_cm-1": 392, "symmetry": "Au (∥ b)", "relative_intensity": 0, "raman_active": false, "kinetic_energy": "O 56%, Si 44%"}, {"frequency_cm-1": 395, "symmetry": "Bg", "relative_intensity": null, "raman_active": true, "kinetic_energy": "O 81%, Si 19%"}, {"frequency_cm-1": 401, "symmetry": "Au (∥ b)", "relative_intensity": 0, "raman_active": false, "kinetic_energy": "O 85%"}, {"frequency_cm-1": 402, "symmetry": "Bg", "relative_intensity": null, "raman_active": true, "kinetic_energy": "O 94%"}, {"frequency_cm-1": 411, "symmetry": "Ag", "relative_intensity": null, "raman_active": true, "kinetic_energy": "O 84%, Si 16%"}, {"frequency_cm-1": 420, "symmetry": "Ag", "relative_intensity": null, "raman_active": true, "kinetic_energy": "O 69%, Si 31%"}, {"frequency_cm-1": 426, "symmetry": "Bg", "relative_intensity": null, "raman_active": true, "kinetic_energy": "O 78%, Si 22%"}, {"frequency_cm-1": 432, "symmetry": "Bu (⊥ b)", "relative_intensity": 0, "raman_active": false, "kinetic_energy": "O 93%"}, {"frequency_cm-1": 440, "symmetry": "Au (∥ b)", "relative_intensity": 21, "raman_active": false, "kinetic_energy": "O 57%, Si 43%"}, {"frequency_cm-1": 465, "symmetry": "Ag", "relative_intensity": null, "raman_active": true, "kinetic_energy": "O 77%, Si 23%"}, {"frequency_cm-1": 466, "symmetry": "Bu (⊥ b)", "relative_intensity": 26, "raman_active": false, "kinetic_energy": "O 68%, Si 32%"}, {"frequency_cm-1": 476, "symmetry": "Bg", "relative_intensity": null, "raman_active": true, "kinetic_energy": "O 74%, Si 26%"}, {"frequency_cm-1": 481, "symmetry": "Bu (⊥ b)", "relative_intensity": 23, "raman_active": false, "kinetic_energy": "O 70%, Si 30%"}, {"frequency_cm-1": 495, "symmetry": "Au (∥ b)", "relative_intensity": 0, "raman_active": false, "kinetic_energy": "O 54%, Si 46%"}, {"frequency_cm-1": 507, "symmetry": "Au (∥ b)", "relative_intensity": 12, "raman_active": false, "kinetic_energy": "O 60%, Si 40%"}, {"frequency_cm-1": 610, "symmetry": "Bu (⊥ b)", "relative_intensity": 3, "raman_active": false, "kinetic_energy": "Si 62%, O 38%"}, {"frequency_cm-1": 618, "symmetry": "Ag", "relative_intensity": null, "raman_active": true, "kinetic_energy": "Si 62%, O 38%"}, {"frequency_cm-1": 721, "symmetry": "Bg", "relative_intensity": null, "raman_active": true, "kinetic_energy": "Si 75%, O 25%"}, {"frequency_cm-1": 741, "symmetry": "Bg", "relative_intensity": null, "raman_active": true, "kinetic_energy": "Si 61%, O 39%"}, {"frequency_cm-1": 777, "symmetry": "Ag", "relative_intensity": null, "raman_active": true, "kinetic_energy": "Si 91%", "motion": "stretches Si–O"}, {"frequency_cm-1": 783, "symmetry": "Bu (⊥ b)", "relative_intensity": 4, "raman_active": false, "kinetic_energy": "Si 89%"}, {"frequency_cm-1": 786, "symmetry": "Bg", "relative_intensity": null, "raman_active": true, "kinetic_energy": "Si 82%, O 18%", "motion": "stretches Si–O"}, {"frequency_cm-1": 789, "symmetry": "Au (∥ b)", "relative_intensity": 0, "raman_active": false, "kinetic_energy": "Si 88%", "motion": "stretches Si–O"}, {"frequency_cm-1": 791, "symmetry": "Ag", "relative_intensity": null, "raman_active": true, "kinetic_energy": "Si 84%, O 16%", "motion": "stretches Si–O"}, {"frequency_cm-1": 791, "symmetry": "Bu (⊥ b)", "relative_intensity": 12, "raman_active": false, "kinetic_energy": "Si 82%, O 18%", "motion": "stretches Si–O"}, {"frequency_cm-1": 792, "symmetry": "Au (∥ b)", "relative_intensity": 0, "raman_active": false, "kinetic_energy": "Si 88%", "motion": "stretches Si–O"}, {"frequency_cm-1": 797, "symmetry": "Bu (⊥ b)", "relative_intensity": 2, "raman_active": false, "kinetic_energy": "Si 81%, O 19%", "motion": "stretches Si–O"}, {"frequency_cm-1": 815, "symmetry": "Bg", "relative_intensity": null, "raman_active": true, "kinetic_energy": "Si 75%, O 25%", "motion": "stretches Si–O"}, {"frequency_cm-1": 1077, "symmetry": "Au (∥ b)", "relative_intensity": 46, "raman_active": false, "kinetic_energy": "O 77%, Si 23%", "motion": "stretches Si–O"}, {"frequency_cm-1": 1077, "symmetry": "Ag", "relative_intensity": null, "raman_active": true, "kinetic_energy": "O 77%, Si 23%", "motion": "stretches Si–O"}, {"frequency_cm-1": 1083, "symmetry": "Ag", "relative_intensity": null, "raman_active": true, "kinetic_energy": "O 76%, Si 24%", "motion": "stretches Si–O"}, {"frequency_cm-1": 1086, "symmetry": "Bg", "relative_intensity": null, "raman_active": true, "kinetic_energy": "O 76%, Si 24%", "motion": "stretches Si–O"}, {"frequency_cm-1": 1086, "symmetry": "Au (∥ b)", "relative_intensity": 58, "raman_active": false, "kinetic_energy": "O 77%, Si 23%", "motion": "stretches Si–O"}, {"frequency_cm-1": 1087, "symmetry": "Bu (⊥ b)", "relative_intensity": 100, "raman_active": false, "kinetic_energy": "O 76%, Si 24%", "motion": "stretches Si–O"}, {"frequency_cm-1": 1095, "symmetry": "Bg", "relative_intensity": null, "raman_active": true, "kinetic_energy": "O 76%, Si 24%", "motion": "stretches Si–O"}, {"frequency_cm-1": 1096, "symmetry": "Ag", "relative_intensity": null, "raman_active": true, "kinetic_energy": "O 77%, Si 23%", "motion": "stretches Si–O"}, {"frequency_cm-1": 1096, "symmetry": "Bu (⊥ b)", "relative_intensity": 98, "raman_active": false, "kinetic_energy": "O 78%, Si 22%", "motion": "stretches Si–O"}, {"frequency_cm-1": 1142, "symmetry": "Bu (⊥ b)", "relative_intensity": 6, "raman_active": false, "kinetic_energy": "O 99%", "motion": "stretches Si–O"}, {"frequency_cm-1": 1186, "symmetry": "Bg", "relative_intensity": null, "raman_active": true, "kinetic_energy": "O 83%, Si 17%", "motion": "stretches Si–O"}, {"frequency_cm-1": 1191, "symmetry": "Au (∥ b)", "relative_intensity": 3, "raman_active": false, "kinetic_energy": "O 76%, Si 24%", "motion": "stretches Si–O"}, {"frequency_cm-1": 1197, "symmetry": "Bg", "relative_intensity": null, "raman_active": true, "kinetic_energy": "O 84%, Si 16%", "motion": "stretches Si–O"}, {"frequency_cm-1": 1197, "symmetry": "Bu (⊥ b)", "relative_intensity": 2, "raman_active": false, "kinetic_energy": "O 78%, Si 22%", "motion": "stretches Si–O"}, {"frequency_cm-1": 1212, "symmetry": "Ag", "relative_intensity": null, "raman_active": true, "kinetic_energy": "O 79%, Si 21%", "motion": "stretches Si–O"}, {"frequency_cm-1": 1215, "symmetry": "Au (∥ b)", "relative_intensity": 2, "raman_active": false, "kinetic_energy": "O 77%, Si 23%", "motion": "stretches Si–O"}]}, "structure": {"cell": {"a": 8.524, "b": 4.939, "c": 9.796, "beta": 124.09}, "sites": [["Si", "4e", 0.1241, 0.107, 0.2876], ["Si", "4e", 0.374, 0.2414, 0.6628], ["O", "4e", 0.057, 0.7041, 0.768], ["O", "4e", 0.1988, 0.1602, 0.1708], ["O", "4e", 0.2959, 0.164, 0.4754], ["O", "4e", 0.4723, 0.5197, 0.2796]], "relaxed_in": "r²SCAN", "starting_structure": "a calculated one from the Materials Project"}, "ground_state": {"method": "r²SCAN", "program": "dft", "energy_above_hull_meV_per_atom": 8, "magnetic_order": "none"}, "notes_on_the_results": {"notes": ["The second strongest line, at 1096 cm⁻¹, is 98% as strong as the strongest, so a small error could make them change places.", "The Born charges, as means over directions and each element's atoms, are 3.35 for Si and −1.67 for O. A line's dipole needn't follow from the mean Born charges, since their principal values run from −2.92 to −1.02 for O.", "The remaining notes are on the crystal's structure and ground state.", "The crystal lies 8 meV per atom above another structure of this formula, a measured one (COD 9005017) in space group P3_221."]}, "run_times": {"this_property": ["r²SCAN DFPT Γ-point phonons, permittivity and Born charges with their ground state (24 atoms, 32 k-points, further k-points of its own for the field's response): 43 s on 16 vCPUs (AMD EPYC)."]}}